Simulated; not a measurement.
{"film": "amorphous In–Ga–Zn oxide (In:Ga:Zn = 2:2:1)", "defect": "one added H", "method": "Plane-wave PAW DFT in VASP 6.6.1, with the potentials In_d, Ga_d_GW, Zn, O and H, at 450 eV, in a periodic amorphous cell of about 72 metal atoms, made self-consistent at the one k-point (¼, ¼, ¼). Each run begins with a rough one in PBEsol, which in a charged cell gives a BRMIX warning, as it starts from neutral atoms. Every run is a single point at a structure that r²SCAN relaxed in our DFT code, in a cell that a learned potential had quenched. A defect's structure is a minimum from a search about one site. It needn't be the lowest there, nor its charge the stable one. The cell has one defect for about 100 O, and a uniform background cancels any charge. Its O are matched to the perfect film's by the least movement, which also names any vacant site, and a distance from the defect is from the nearest of that site and its H. r²SCAN and LAK are meta-GGAs, and HSE06 is a screened hybrid. A quadrupole coupling, as NMR sees it, is C_Q = eQV_zz/h, where V_zz is the largest principal value in size of the electric field gradient at the nucleus, with the atoms at rest and no spin. η is that tensor's asymmetry, from 0 to 1, and near 1 the sign of C_Q means little. Q is 2.85783 for ²H, −25.58 for ¹⁷O, 772 for ¹¹⁵In, 107 for ⁷¹Ga and 122 for ⁶⁷Zn, in mb (Pyykkö, Mol. Phys. 116, 1328, 2018), the last good to 8%. The cores are frozen, so their polarisation is left out. The atoms described are any H, any hydroxyl's O, the nearest metal to any H on metal and, where electrons are trapped, the nearby metal or pair of metals whose spheres gain most s electrons in r²SCAN. Beside an H, those must also match the metals that hold the electrons in our DFT code. If that leaves no O or no metal, the most changed one is added, which is that within 4 Å whose 1s level the defect moves most, up or down. In, Ga and Zn count as bonded to O within 2.65, 2.35 and 2.5 Å, and to H within 2.45, 2.2 and 2.25, and H to O within 1.3.", "film's_making": "The film is modelled by 8 cubic, periodic and stoichiometric cells of 168 atoms, with no surface and no hydrogen of their own. A learned potential cooled each from a melt, at 10 K/ps from 1,900 to 700 K, at no pressure. r²SCAN relaxed the cells to zero pressure, though a cube keeps a shear stress of about 1 GPa, and aged them: it put a vacancy (neutral, and +2) or a proton at each O, or a hydride beside each metal atom, relaxed, undid that and relaxed again, and kept any form that was over 0.04 eV lower with no O–O or metal–metal bond. A wider search can still find lower ones. A sputtered or ALD film isn't made so, and its structure may differ.", "known_errors": "Against PySCF's r²SCAN with all electrons in 11 small molecules, the gradients at In, Ga and Zn were on average 10 to 12% too small with the usual potentials, and 2 to 4% with semicore ones, which free the next s and p shells. With either they were about 4% too small at O, and 3% too large at H. In four cells of amorphous InGaZnO₄, semicore potentials raised In's by 10%, Ga's by 9% and Zn's by 4%. No value here is corrected for that. In five defects' cells with the usual potentials, a cutoff of 600 eV or four k-points moved an element's in r²SCAN by under 1% on average. No larger cell was tried, and no second code has repeated a film.", "lab_check": "Against seven measured couplings of Zn, Ga and O in crystalline oxides and hydroxides, r²SCAN's median miss was 20%, which misses our bar of 15%, LAK's 20% and HSE06's 18%. r²SCAN's were 20 to 26% too small at three Ga, 43% at the one Zn, and up to 17% too large at three O. With semicore potentials, which we tried afterwards, its median miss was 18%. We found none at In or H, or in a film.", "series": "Quadrupole couplings: added H atoms in amorphous In–Ga–Zn oxide (In:Ga:Zn = 2:2:1)", "cell": {"name": "cell 3, site 160", "atoms_with_no_defect": "In28 Ga28 Zn14 O98", "side_Å": 12.84, "film's_density_g/cm³": 5.88}, "charge": "+1", "hydrogen_is": "a hydroxyl", "atoms_within_4_Å_of_the_defect_or_described_below,_by_their_numbers_in_this_cell,_xyz_in_Å": "H 168: 0.00 0.00 0.00; O 160: -0.49 -0.49 -0.72; O 99: 0.76 0.91 1.18; Ga 53: -2.26 0.04 -0.53; O 75: 2.19 -0.08 -1.07; Ga 54: 0.51 -0.36 -2.36; Ga 42: 2.13 1.47 0.04; O 141: -2.25 0.61 1.22; Zn 65: -0.80 1.99 1.56; In 8: 0.69 -0.64 2.58; O 91: -0.82 2.97 -0.20; O 95: 1.39 -2.29 1.56; In 26: 2.33 -2.17 -0.27; O 122: 0.50 1.48 -2.85; O 71: 0.97 -2.48 -1.91; O 109: -1.13 -1.57 2.74; O 111: -2.48 1.22 -1.97; O 128: -1.71 -3.32 -0.18; O 149: -0.96 -0.81 -3.53; Ga 39: -2.73 -0.53 2.64; In 20: -1.03 2.86 -2.34; Ga 31: -0.61 -3.45 -1.61; O 79: -3.63 -1.09 -0.87; O 102: 2.24 3.18 -0.60", "nuclei": [{"nucleus": "²H of atom 168", "is": "a hydroxyl's H", "neighbours_(and_how_many_O_each_metal_has)": "nearest O at 0.996 and 1.67 Å; its O has Ga at 1.86 Å (4 O), Ga at 1.92 Å (6 O)", "C_Q_MHz": {"r²SCAN": 0.197, "LAK": 0.194, "HSE06": 0.197}, "η": {"r²SCAN": 0.1, "LAK": 0.11, "HSE06": 0.1}}, {"nucleus": "¹⁷O of atom 160", "is": "a hydroxyl's O", "neighbours_(and_how_many_O_each_metal_has)": "Ga at 1.86 Å (4 O), Ga at 1.92 Å (6 O); H at 0.996 Å", "from_the_defect_Å": 1.0, "in_the_perfect_film": "Ga at 1.85 Å (4 O), Ga at 1.87 Å (5 O), Ga at 2.07 Å (5 O)", "moved_from_there_Å": 0.77, "in_the_perfect_film_in_r²SCAN": {"C_Q_MHz": 5.34, "η": 0.14}, "C_Q_MHz": {"r²SCAN": 5.71, "LAK": 5.59, "HSE06": 5.86}, "η": {"r²SCAN": 0.65, "LAK": 0.77, "HSE06": 0.61}}, {"nucleus": "⁶⁷Zn of atom 65", "is": "the most changed metal within 4 Å", "neighbours": "O at 1.88, 1.94, 2.01 and 2.03 Å; nearest metal In at 2.92 Å", "from_the_defect_Å": 2.66, "in_the_perfect_film": "O at 1.89, 1.91, 2.00 and 2.02 Å; nearest metal In at 2.92 Å", "moved_from_there_Å": 0.06, "in_the_perfect_film_in_r²SCAN": {"C_Q_MHz": -25.3, "η": 0.36}, "C_Q_MHz": {"r²SCAN": -26.3, "LAK": -26.3, "HSE06": -27.6}, "η": {"r²SCAN": 0.36, "LAK": 0.37, "HSE06": 0.34}}], "other_atoms_within_4_Å": {"columns": "the atom (and its neighbours), its distance from the defect in Å, C_Q in MHz in the perfect film in r²SCAN, the same here in r²SCAN, LAK and HSE06, and η here in r²SCAN", "rows": ["O 99 (InGaZn) 1.67 5.81 4.32 3.99 4.50 0.85", "Ga 53 (4 O) 2.32 12.0 19.3 19.2 19.8 0.42", "O 75 (In2Ga2) 2.44 -2.41 -2.70 -2.62 -2.75 0.70", "Ga 54 (6 O, was 5 O) 2.44 -20.0 -9.0 -8.9 -9.1 0.28", "Ga 42 (4 O) 2.59 -14.6 -14.9 -15.0 -15.7 0.63", "O 141 (Ga2Zn) 2.63 5.28 4.93 4.66 5.08 0.65", "In 8 (5 O) 2.75 163 -115 114 -121 0.99", "O 91 (In3Zn) 3.09 1.34 1.43 1.34 1.49 0.53", "O 95 (In3) 3.10 4.84 5.01 4.57 5.31 0.51", "In 26 (5 O) 3.20 194 137 135 144 0.55", "O 122 (In2Ga) 3.25 4.36 4.29 3.95 4.52 0.30", "O 71 (In2Ga2, was In2Ga) 3.28 4.48 -3.18 -3.07 -3.27 0.85", "O 109 (In2Ga) 3.35 4.56 4.73 4.31 5.01 0.31", "O 111 (InGaZn2) 3.39 -2.62 -2.95 -2.92 -3.01 0.31", "O 128 (In2Ga, was In2GaZn) 3.74 2.85 -4.34 -4.05 -4.54 0.94", "O 149 (InGaZn, was In2GaZn) 3.75 3.87 5.16 4.80 5.34 0.38", "Ga 39 (5 O) 3.83 -8.2 -9.1 -9.0 -9.3 0.66", "In 20 (6 O) 3.84 129 130 127 136 0.75", "Ga 31 (4 O, was 5 O) 3.85 -15.2 14.5 14.6 15.1 0.93", "O 79 (In2Ga) 3.89 5.09 4.83 4.46 5.08 0.43", "O 102 (In2Ga) 3.93 5.52 5.58 5.18 5.84 0.83"]}, "run_times": ["r²SCAN ground state, with core levels and field gradients, in VASP, 2 runs (168 to 169 atoms): 615 to 775 s each on 16 vCPUs (AMD EPYC).", "LAK ground state, with core levels and field gradients, in VASP (169 atoms): 527 s on 16 vCPUs (AMD EPYC).", "HSE06 ground state, with core levels and field gradients, in VASP (169 atoms): 2,540 s on 16 vCPUs (AMD EPYC)."]}